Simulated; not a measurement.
{"property": "XPS core-level shifts at a defect", "host": "β-Ga₂O₃", "formula": "Ga2O3", "space_group": "C2/m", "defect": "C on a site of O next to N on a site of O", "symbol": "C_O–N_O(+3)", "charge": 3, "series": ["Core-level shifts of C in β-Ga₂O₃", "Core-level shifts of N in β-Ga₂O₃", "Core-level shifts of the host's atoms around a guest on a site of O next to N on a site of O in β-Ga₂O₃"], "method": "Every value is calculated by DFT, and not measured, in the plane-wave PAW program VASP 6.6.1. The cell has 170 sites, on a lattice from r²SCAN in our DFT code, with one mean-value k-point, a cutoff of 410 eV, a finer grid for the density than usual and the PAW files C, Ga_d_GW, N and O. The start is the lowest state of this charge in an earlier search of many sites, shapes and spins, in r²SCAN and HSE06. Its relaxation is in the meta-GGA r²SCAN, as a closed shell. That state's bonds, charges and core levels are used to choose at most three atoms, within 5.5 Å of the defect. On that structure, r²SCAN, the screened hybrid HSE06 and the GGA PBEsol give each one's binding energy as the difference of two total energies (ΔSCF), without and with a whole core hole. Its electron leaves the cell, the valence electrons relax, and the atoms and the other core electrons are held. The hole has no spin, and there is no spin–orbit coupling. Such an energy holds a constant of the PAW file, so only its shift is given, from a reference in the same supercell. Our own code aligns each cell with the perfect one by its far atoms' core levels, and takes out the potential of a charged defect's images, as Kumagai and Oba's point charges (Phys. Rev. B 89, 195205) in the crystal's calculated static permittivity. Bader charges are from critic2, with the smooth valence density summed in the whole density's basins, so they can differ from all-electron ones. The warm-ups start from neutral atoms' density, which in a charged cell draws a harmless warning from VASP's mixer (BRMIX).", "definitions": "A positive shift is to a higher binding energy. It's that between two peaks of one sample, with one Fermi level, in the limit of few defects. A defect that moves the Fermi level also moves all the peaks together, which isn't counted. A charged defect's own potential is counted, with no screening by free carriers or by a nearby defect of the other sign. The initial-state part is from the Kohn–Sham core level in the ground state, and the screening part is the rest, which is negative where the electrons screen the hole better than at the reference. The final state is the one that an SCF with a closed shell reached, and there are no satellites, widths or intensities. Few atoms lie beside a dilute defect, so a shift doesn't show that its peak could be seen. A small v is a vacancy.", "lab_check": "This method missed its lab check, whose mark was a mean miss of 25%. On 36 shifts of a host's atom with one or two known bonds changed, r²SCAN's mean miss was 0.63 eV, or 56% of the measured shifts' mean size (59% in HSE06 and 52% in PBEsol). Of the 34 that were measured at 0.3 eV or more, it gave 33 the right sign and 1 almost no shift, but it gave the smaller shift of Si–H in silicon the wrong sign. All are lines of O, C, Si, Ge or As, so no metal's line was checked, and none was measured at a lone defect in a bulk crystal. They are of the same bond at a surface, at an interface or in a film, where its strain, screening and charge differ. Our shift was too large in 13 of the 14 where our defect was charged (mostly O–H), and too small in 15 of the 22 where it was neutral. On 6 shifts between two forms of a guest, mostly in heavily doped or implanted samples, r²SCAN's mean miss was 2.55 eV (89%), with every sign right. Most of that miss is from two shifts in SiO₂ between forms of opposite charge, which it made about 2.5 times too large.", "known_error": "In our tests in r²SCAN, a cell about twice as large moved 35 shifts at 16 charged defects by a mean 0.02 eV (1.5% of their mean size) and at most 0.08, and 12 shifts at 6 neutral ones by a mean 0.04 eV (6%) and at most 0.15, at a deep defect in silicon. A cutoff of 600 eV with harder PAW files for the light elements moved 20 shifts by a mean 0.01 eV (0.7%). Like atoms' core levels in the perfect cells differ by up to 0.04 eV, and mostly by under 0.01, so a shift of under 0.1 eV means little. Searching 61 defects again, with three times the random moves, found a lower state at 7 of their 183 stable charges (4%).", "lines": [{"line": "C 1s", "atom": "C1", "which": "the defect's own C", "neighbours_in_r²SCAN": "1 N at 1.29 Å, 1 O at 1.38 Å and 1 Ga at 2.05 Å", "Bader_charge_in_r²SCAN_e": 1.01, "against": "the line of C_i(+4) in the same crystal", "note": "With the hole in the reference the lowest empty level lies only 0.03 eV in r²SCAN above the highest filled one, at this k-point, and the far atoms feel only part of the charge that they do of a hole in the perfect crystal (50% in r²SCAN). So some charge may have fallen towards that hole, or another final state may lie close by, and this shift is less sure.", "shift_eV": {"r²SCAN": -4.09, "HSE06": -4.35}, "no_value": {"PBEsol": "Its reference gave no value. With the core hole, the far atoms feel about half of the usual charge or less, by a rough test of ours. So unless a filled defect level is only polarised, the valence band may have given the defect much of an electron, leaving a hole spread over the cell, whose energy this cell can't give."}, "agreement_between_methods": "The two methods agree on the sign. They span 0.26 eV, or 6% of their mean size.", "parts_in_r²SCAN_eV": {"initial_state": -3.42, "screening": -0.67}, "alignment_and_images_included_in_r²SCAN_eV": -0.33, "reference_sites_in_r²SCAN": [{"neighbours": "3 O at 1.29 to 1.30 Å", "Bader_charge_e": 2.3}]}, {"line": "N 1s", "atom": "N2", "which": "the defect's own N", "neighbours_in_r²SCAN": "1 C at 1.29 Å and 2 Ga at 1.97 to 2.06 Å", "Bader_charge_in_r²SCAN_e": -1.53, "against": "the line of N_O(-1) in the same crystal", "shift_eV": {"r²SCAN": 3.61, "HSE06": 3.62, "PBEsol": 3.38}, "agreement_between_methods": "The three methods agree on the sign. They span 0.24 eV, or 7% of their mean size.", "parts_in_r²SCAN_eV": {"initial_state": 3.31, "screening": 0.3}, "alignment_and_images_included_in_r²SCAN_eV": 1.17, "reference_sites_in_r²SCAN": [{"neighbours": "4 Ga at 1.85 to 1.97 Å", "Bader_charge_e": -1.59}]}, {"line": "O 1s", "atom": "O3", "which": "the O whose bonds the defect changes most, or one of several such, which is on or near a site of its own, 1.4 Å from the nearest part of the defect", "neighbours_in_r²SCAN": "1 C at 1.38 Å and 2 Ga at 2.05 Å", "Bader_charge_in_r²SCAN_e": -1.24, "against": "the line of O on the same kind of site in the perfect crystal", "shift_eV": {"r²SCAN": 2.88, "HSE06": 2.95, "PBEsol": 2.77}, "shift_from_the_mean_line_of_all_its_sites_eV": {"r²SCAN": 2.65, "HSE06": 2.72, "PBEsol": 2.55}, "agreement_between_methods": "The three methods agree on the sign. They span 0.18 eV, or 6% of their mean size.", "parts_in_r²SCAN_eV": {"initial_state": 2.93, "screening": -0.05}, "alignment_and_images_included_in_r²SCAN_eV": 0.87, "reference_sites_in_r²SCAN": [{"share": 0.33, "neighbours": "4 Ga at 1.87 to 2.08 Å", "Bader_charge_e": -1.31, "shift_from_the_mean_eV": 0.1}, {"share": 0.33, "neighbours": "3 Ga at 1.84 to 1.94 Å", "Bader_charge_e": -1.3, "shift_from_the_mean_eV": 0.12}, {"is_this_atom's": true, "share": 0.33, "neighbours": "3 Ga at 1.84 to 1.94 Å", "Bader_charge_e": -1.3, "shift_from_the_mean_eV": -0.22}]}], "structure_in_r²SCAN": {"shape": "One C lies between the sites, with 1 N at 1.29 Å, 1 O at 1.38 Å and 1 Ga at 2.05 Å. One N lies 0.39 Å from a 3-fold site of O, with 1 C at 1.29 Å, 3 Ga at 1.97 to 2.43 Å and 1 O at 2.30 Å. A 3-fold site of O is empty, 1.77 Å from the C and 2.71 Å from the N. Those two atoms are 1.29 Å apart. Of the host's other atoms, these have drawn apart: O–Ga from 1.94 to 2.97 Å. The empty site of O is of kind 3 of 3, which has 3 Ga at 1.84 to 1.94 Å in the perfect crystal. The site of O that holds N is of kind 3 of 3, which has 3 Ga at 1.84 to 1.94 Å in the perfect crystal.", "largest_force_eV_per_Å": 0.03, "triplet_above_the_closed_shell_at_this_structure_and_k_point_eV": 2.57, "nearest_and_most_shifted_atoms": {"columns": "atom, x, y and z (Å from the defect's middle), Bader charge (e), and initial-state shift (eV; C 1s, Ga 2p, N 1s and O 1s) from its own site in the perfect crystal, or for one of the defect's own atoms from its reference", "rows": ["C1 0.140 0.417 0.228 +1.01 -3.42", "N2 -1.132 0.443 0.418 -1.53 +3.31", "O3 0.749 1.498 -0.377 -1.24 +2.93", "Ga4 -1.951 0.672 -1.355 +1.87 +1.32", "Ga5 1.415 -0.773 1.303 +1.74 +1.25", "Ga6 -1.769 -0.932 1.807 +1.97 +0.91", "Ga7 1.409 -2.574 -2.019 +1.94 +1.40", "Ga8 1.475 0.739 -2.139 +1.95 +1.98", "Ga9 -1.787 2.270 1.877 +1.97 +1.24", "Ga10 1.581 2.167 1.368 +1.90 +1.56", "O11 1.563 -0.884 -3.149 -1.29 +1.57", "O12 -0.475 -2.284 -2.420 -1.30 +1.01", "O13 0.102 -0.876 2.609 -1.30 +0.73", "O14 3.181 0.646 -1.375 -1.29 +1.34", "O15 2.558 0.655 1.556 -1.28 +0.89", "O16 3.195 -2.354 -1.445 -1.29 +1.11", "O17 1.553 2.264 -3.221 -1.30 +1.56", "Ga18 1.390 3.901 -2.009 +1.96 +1.36"]}, "references": {"C_i(+4)": "One C lies between the sites, with 3 O at 1.29 to 1.30 Å. Of the host's other atoms, these have drawn apart: Ga–O from 1.94 to 2.81 Å and Ga–O from 1.94 to 2.80 Å.", "N_O(-1)": "One N lies on a 4-fold site of O, with 4 Ga at 1.85 to 1.97 Å. The site of O that holds N is of kind 1 of 3, which has 4 Ga at 1.87 to 2.07 Å in the perfect crystal."}, "primitive_cell_Å": ["0.0000 3.0398 0.0000", "-1.3888 0.0000 5.6410", "6.1283 -1.5199 0.0022"], "supercell_matrix": [[-2, -2, -1], [-4, 1, 0], [1, -1, -2]], "nearest_image_Å": 12.6}, "run_times": ["r²SCAN relaxation in VASP, with core levels and a triplet's single point, 3 runs (170 to 171 atoms): 1,278 to 2,735 s each on 16 vCPUs (AMD EPYC).", "r²SCAN relaxation of the perfect cell in VASP, with core levels (170 atoms): 1,010 s on 16 vCPUs (AMD EPYC).", "r²SCAN single point in VASP, and its Bader charges in critic2, 4 runs (170 to 171 atoms): 513 to 634 s each on 16 vCPUs (AMD EPYC).", "r²SCAN single points without a core hole and with each, in VASP, from a semilocal warm-up, 4 runs (170 to 171 atoms): 1,488 to 2,211 s each on 16 vCPUs (AMD EPYC).", "HSE06 single point without a core hole, in VASP, from a semilocal warm-up, 4 runs (170 to 171 atoms): 1,818 to 3,165 s each on 16 vCPUs (AMD EPYC, Intel Xeon).", "HSE06 single point with a core hole, in VASP, from a semilocal warm-up, 8 runs (170 to 171 atoms): 2,482 to 4,410 s each on 16 vCPUs (AMD EPYC, Intel Xeon).", "PBEsol single points without a core hole and with each, in VASP, from a semilocal warm-up, 4 runs (170 to 171 atoms): 427 to 1,110 s each on 16 vCPUs (AMD EPYC, Intel Xeon).", "PBEsol single point without a core hole, in VASP, from a semilocal warm-up (170 atoms): 371 s on 16 vCPUs (AMD EPYC)."]}